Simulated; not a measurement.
{"formula": "La4Ni3Zn", "space_group": "Pmm2", "property": "relaxed structure and formation energy", "method": {"name": "r²SCAN", "program": "dft", "known_error": "On alloys and other crystals with few anions or none in our tests, it missed measured formation enthalpies by 0.05 eV per atom and volumes by 1.5% on average. Its competing phases and elements may have used one too. Put on one zero, their energies agreed within 0.13 meV per atom in nine of ten, but about one magnetic run in fifty ended in another state."}, "notes": ["A learned potential took the relaxation's first steps, and DFT finished it. No distortion of lower symmetry was looked for, except any that an order of spins or orbitals brings, so the crystal may be unstable against one.", "The hull is built from a list of measured and predicted phases of these elements, in the same method. Most of those were relaxed by a learned potential and then loosely by DFT, which in a few left the potential's cell as it was.", "In our tests the cohesive energies of 22 transition metals missed by 0.4 eV per atom on average, and a compound carries its elements' errors in proportion.", "The states at the Fermi level are averaged over about 0.1 eV.", "A label such as La1 counts that element's sites, in the structure's order.", "The formation energy is relative to double hcp La, ferromagnetic fcc Ni and hcp Zn.", "Our list of phases has no other structure of this formula, so none was compared."], "structure": {"cell": {"a": 3.917, "b": 4.528, "c": 10.812}, "sites": [["La", "1a", 0, 0, 0], ["La", "1b", 0, 0.5, 0.291], ["La", "1c", 0.5, 0, 0.5055], ["La", "1d", 0.5, 0.5, 0.7614], ["Ni", "1a", 0, 0, 0.6974], ["Ni", "1b", 0, 0.5, 0.5656], ["Ni", "1c", 0.5, 0, 0.1999], ["Zn", "1d", 0.5, 0.5, 0.0764]], "relaxed_in": "r²SCAN", "before_relaxation": {"source": "a calculated one from the Alexandria database", "space_group": "Pmm2", "cell": {"a": 3.929, "b": 4.482, "c": 11.005}, "sites": [["La", "1a", 0, 0, 0], ["La", "1b", 0, 0.5, 0.2895], ["La", "1c", 0.5, 0, 0.5095], ["La", "1d", 0.5, 0.5, 0.7657], ["Ni", "1a", 0, 0, 0.7059], ["Ni", "1b", 0, 0.5, 0.5655], ["Ni", "1c", 0.5, 0, 0.204], ["Zn", "1d", 0.5, 0.5, 0.0754]]}}, "values": {"formation_energy_eV_per_atom": -0.261, "energy_above_hull_meV_per_atom": 21, "cohesive_energy_eV_per_atom": 4.16, "band_gap_eV": 0.0, "states_at_fermi_level_per_eV_per_atom": 0.9, "unenhanced_sommerfeld_coefficient_mJ_per_K2_per_mol_of_atoms": 2.11, "density_g_per_cm3": 6.9, "volume_Å3_per_atom": 23.97, "magnetic_order": "none", "dimensions_of_bonding": 3, "is_polar": true, "nearest_neighbours_Å": {"Ni–Zn": 2.63, "Ni–Ni": 2.67, "La–Ni": 2.85}, "neighbours": {"La1": "3 Ni (2 at 2.92 and 1 at 3.27 Å), 4 Zn at 3.11 Å and 8 La (2 at 3.88, 2 at 3.92 and 4 at 3.95 Å)", "La2": "5 Ni (1 at 2.97 and 4 at 3.15 Å), 2 Zn at 3.04 Å and 8 La (4 at 3.79, 2 at 3.88 and 2 at 3.92 Å)", "La3": "7 Ni (2 at 2.85, 4 at 3.06 and 1 at 3.30 Å) and 8 La (2 at 3.58, 4 at 3.79 and 2 at 3.92 Å)", "La4": "6 Ni (2 at 2.88 and 4 at 3.07 Å), 1 Zn at 3.41 Å and 8 La (2 at 3.58, 2 at 3.92 and 4 at 3.95 Å)", "Ni1 and Ni2": "2 Ni at 2.67 Å and 7 La at 2.85 to 3.27 Å", "Ni3": "2 Zn at 2.63 Å (119° apart) and 7 La (2 at 2.92, 4 at 3.15 and 1 at 3.30 Å)", "Zn": "2 Ni at 2.63 Å (119° apart) and 7 La (2 at 3.04, 4 at 3.11 and 1 at 3.41 Å)"}, "shortest_distances_of_other_pairs_Å": {"Zn–Zn": 3.92}, "lowest_mixture_of_other_formulas": [{"formula": "LaNi", "space_group": "Cmcm", "share_of_atoms": 0.58, "formation_energy_eV_per_atom": -0.264, "structure_is_from": "the Materials Project"}, {"formula": "La11Ni4Zn9", "space_group": "Cmmm", "share_of_atoms": 0.319, "formation_energy_eV_per_atom": -0.332, "structure_is_from": "Alexandria"}, {"formula": "La12Ni6Zn", "space_group": "Im-3", "share_of_atoms": 0.101, "formation_energy_eV_per_atom": -0.232, "structure_is_from": "Alexandria"}], "energy_above_that_mixture_meV_per_atom": 21}, "notes_on_the_results": {"notes": ["The relaxed crystal is itself among the listed phases, one from Alexandria.", "No lower state came from starting with parallel spins."]}, "run_times": {"relaxation_and_ground_state": ["The learned potential PET-OMat, first guess at the structure, which DFT may not use (8 atoms): 7 s on 4 vCPUs (AMD EPYC).", "r²SCAN single point, 5 runs (8 atoms): from 12 s (168 k-points, light settings) to 34 s (168 k-points, spin-polarised, light settings) on 4 vCPUs (AMD EPYC), summing to 2.1 min.", "r²SCAN relaxation (8 atoms, 192 k-points, 7 steps): 62 s on 4 vCPUs (Intel Xeon 6975P-C).", "r²SCAN single point with band energies (8 atoms, 240 k-points, bands at 225 k-points): 47 s on 4 vCPUs (Intel Xeon 6975P-C).", "Together these used 16 vCPU-minutes."]}}